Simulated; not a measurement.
{"formula": "ScGe", "space_group": "Immm", "property": "relaxed structure and formation energy", "method": {"name": "r²SCAN", "program": "dft", "known_error": "On alloys and other crystals with few anions or none in our tests, it missed measured formation enthalpies by 0.05 eV per atom and volumes by 1.5% on average. Its competing phases and elements may have used any of our builds. Put on one zero, their energies agreed within 0.13 meV per atom in nine of ten, but about one magnetic run in fifty ended in another state."}, "notes": ["A learned potential took the relaxation's first steps, and DFT finished it. No distortion of lower symmetry was looked for, except any that an order of spins or orbitals brings, so the crystal may be unstable against one.", "The hull is built from a list of measured and predicted phases of these elements, in the same method. Most of those were relaxed by a learned potential and then loosely by DFT, which in a few left the potential's cell as it was.", "In our tests the cohesive energies of 22 transition metals missed by 0.4 eV per atom on average, and a compound carries its elements' errors in proportion.", "The states at the Fermi level are averaged over about 0.1 eV.", "A label such as Sc1 counts that element's sites, in the structure's order.", "The formation energy is relative to hcp Sc (ferromagnetic in r²SCAN, unlike the real metal; the moments lower that metal by about 40 meV per Sc atom) and diamond Ge."], "values": {"formation_energy_eV_per_atom": -0.782, "energy_above_hull_meV_per_atom": 112, "cohesive_energy_eV_per_atom": 4.74, "band_gap_eV": 0.0, "states_at_fermi_level_per_eV_per_atom": 0.55, "unenhanced_sommerfeld_coefficient_mJ_per_K2_per_mol_of_atoms": 1.3, "density_g_per_cm3": 5.06, "volume_Å3_per_atom": 19.29, "magnetic_order": "none", "dimensions_of_bonding": 3, "is_polar": false, "nearest_neighbours_Å": {"Sc–Ge": 2.74}, "neighbours": {"Sc1": "8 Ge (4 at 2.79 and 4 at 2.88 Å) and 4 Sc at 3.26 Å [cuboctahedron]", "Sc2": "7 Ge (1 at 2.74, 4 at 2.83 and 2 at 3.26 Å) and 6 Sc (2 at 3.26 and 4 at 3.58 Å)", "Ge1": "8 Sc (4 at 2.79 and 4 at 3.26 Å) and 4 Ge at 2.89 Å [distorted cuboctahedron]", "Ge2": "7 Sc (1 at 2.74, 4 at 2.83 and 2 at 2.88 Å) and 2 Ge at 2.89 Å"}, "lowest_mixture_of_other_formulas": [{"formula": "Sc11Ge10", "space_group": "I4/mmm", "share_of_atoms": 0.75, "formation_energy_eV_per_atom": -0.891, "structure_is_from": "the Materials Project"}, {"formula": "Sc3Ge4", "space_group": "Cmcm", "share_of_atoms": 0.25, "formation_energy_eV_per_atom": -0.741, "structure_is_by_analogy": true}], "energy_above_that_mixture_meV_per_atom": 71}, "structure": {"cell": {"a": 3.942, "b": 3.939, "c": 14.906}, "sites": [["Sc", "2a", 0, 0, 0], ["Sc", "4j", 0.5, 0, 0.1746], ["Ge", "2c", 0.5, 0.5, 0], ["Ge", "4j", 0.5, 0, 0.3586]], "relaxed_in": "r²SCAN", "before_relaxation": {"source": "a calculated one from the Alexandria database", "space_group": "Immm", "cell": {"a": 3.957, "b": 3.957, "c": 14.941}, "sites": [["Sc", "2a", 0, 0, 0], ["Sc", "4j", 0.5, 0, 0.1744], ["Ge", "2c", 0.5, 0.5, 0], ["Ge", "4j", 0.5, 0, 0.3587]]}}, "notes_on_the_results": {"notes": ["The crystal lies 112 meV per atom above another structure of this formula, one from the Materials Project in space group Cmcm. That structure has a formation energy of −0.895 eV per atom and 19.1 Å³ per atom, and is listed with 4 atoms in its primitive cell. On its own mesh of k-points, that structure's gap is zero in r²SCAN. The Materials Project or the COD lists a sample in that space group.", "No lower state came from starting with parallel or opposed spins. The first, coarse run had moments, which died in the relaxation."]}, "run_times": {"relaxation_and_ground_state": ["The learned potential PET-MAD, first guess at the structure, which DFT may not use (6 atoms): 11 s on 4 vCPUs (AMD EPYC).", "r²SCAN single point, 10 runs: from 11 s (6 atoms, 72 k-points, spin-polarised) to 35 s (6 atoms, 320 k-points, spin-polarised, light settings) on 4 vCPUs (Intel Xeon), summing to 3.7 min.", "r²SCAN single point, 2 runs (12 atoms, 200 k-points, spin-polarised, light settings): 15 to 17 s each on 16 vCPUs (Intel Xeon).", "r²SCAN relaxation, 2 runs (6 atoms, 336 k-points, spin-polarised, 5 steps): 8 to 17 s each on 16 vCPUs.", "r²SCAN single point with band energies (6 atoms, 384 k-points, bands at 296 k-points): 12 s on 16 vCPUs (Intel Xeon).", "Together these used 34 vCPU-minutes."]}}